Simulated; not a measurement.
{"formula": "SrGa2", "space_group": "Imma", "property": "relaxed structure and formation energy", "method": {"name": "r²SCAN", "program": "dft", "known_error": "On alloys and other crystals with few anions or none in our tests, it missed measured formation enthalpies by 0.05 eV per atom and volumes by 1.5% on average. Its competing phases and elements may have used any of our builds. Put on one zero, their energies agreed within 0.13 meV per atom in nine of ten, but about one magnetic run in fifty ended in another state."}, "notes": ["A learned potential took the relaxation's first steps, and DFT finished it. No distortion of lower symmetry was looked for, except any that an order of spins or orbitals brings, so the crystal may be unstable against one.", "The hull is built from a list of measured and predicted phases of these elements, in the same method. Most of those were relaxed by a learned potential and then loosely by DFT, which in a few left the potential's cell as it was.", "The states at the Fermi level are averaged over about 0.1 eV.", "The formation energy is relative to fcc Sr (ferromagnetic in r²SCAN, unlike the real metal; the moments lower that metal by about 8 meV per Sr atom) and α-Ga."], "structure": {"cell": {"a": 4.71, "b": 7.738, "c": 7.711}, "sites": [["Sr", "4e", 0, 0.25, 0.0476], ["Ga", "8h", 0, 0.069, 0.6604]], "relaxed_in": "r²SCAN", "before_relaxation": {"source": "a calculated one from the Alexandria database", "space_group": "Imma", "cell": {"a": 4.742, "b": 7.785, "c": 7.844}, "sites": [["Sr", "4e", 0, 0.25, 0.0474], ["Ga", "8h", 0, 0.067, 0.6609]]}}, "values": {"formation_energy_eV_per_atom": -0.553, "energy_above_hull_meV_per_atom": 49, "cohesive_energy_eV_per_atom": 3.04, "band_gap_eV": 0.0, "states_at_fermi_level_per_eV_per_atom": 0.16, "unenhanced_sommerfeld_coefficient_mJ_per_K2_per_mol_of_atoms": 0.37, "density_g_per_cm3": 5.37, "volume_Å3_per_atom": 23.42, "magnetic_order": "none", "dimensions_of_bonding": 3, "is_polar": false, "nearest_neighbours_Å": {"Ga–Ga": 2.69, "Sr–Ga": 3.17}, "neighbours": {"Sr": "12 Ga at 3.17 to 3.52 Å and 4 Sr (2 at 3.91 and 2 at 3.94 Å)", "Ga": "4 Ga (1 at 2.69, 2 at 2.73 and 1 at 2.80 Å) and 6 Sr at 3.17 to 3.52 Å"}, "lowest_mixture_of_other_formulas": [{"formula": "Sr5Ga9", "space_group": "Cmcm", "share_of_atoms": 0.718, "formation_energy_eV_per_atom": -0.55, "structure_is_by_analogy": true}, {"formula": "Sr3Ga8", "space_group": "Immm", "share_of_atoms": 0.282, "formation_energy_eV_per_atom": -0.542, "structure_is_by_analogy": true}], "energy_above_that_mixture_meV_per_atom": -5}, "notes_on_the_results": {"notes": ["The crystal lies 49 meV per atom above another structure of this formula, one from the Materials Project in space group P6/mmm. That structure has a formation energy of −0.602 eV per atom and 25.7 Å³ per atom, and is listed with 3 atoms in its primitive cell. On its own mesh of k-points, that structure's gap is zero in r²SCAN. The Materials Project or the COD lists a sample in that space group.", "The relaxed crystal is itself among the listed phases, one built by analogy with a form of SrAl₂.", "No moments survive from a start with parallel spins.", "Its electrons could fill whole bands, but these overlap the next by at least 0.88 eV."]}, "run_times": {"relaxation_and_ground_state": ["The learned potential PET-MAD, first guess at the structure, which DFT may not use (6 atoms): 9 s on 4 vCPUs (AMD EPYC).", "r²SCAN single point, 4 runs (6 atoms): from 7 s (256 k-points, light settings) to 15 s (768 k-points) on 4 vCPUs (Intel Xeon), summing to 44 s.", "r²SCAN relaxation (6 atoms, 256 k-points, 5 steps): 19 s on 4 vCPUs (Intel Xeon).", "r²SCAN relaxation (6 atoms, 768 k-points, 3 steps): 10 s on 16 vCPUs (Intel Xeon).", "r²SCAN single point with band energies (6 atoms, 320 k-points, bands at 231 k-points): 10 s on 16 vCPUs (Intel Xeon).", "Together these used 10 vCPU-minutes."]}}